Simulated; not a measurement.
{"formula": "KBeUS4", "space_group": "P2_1/m", "property": "effective masses", "method": {"name": "r²SCAN without spin–orbit coupling or phonons, as the bare bands' conductivity masses, averaged over each edge's carriers at 300 K", "program": "The DFT code and BoltzTraP2 26.3.1", "known_error": "We have no test on magnets or on f bands, whose masses depend strongly on the functional."}, "notes": ["A carrier's mass is the harmonic mean over directions.", "The distance to the next band is the least at one k-point, among the states within 0.1 eV of the edge.", "The masses are averaged over magnetic domains.", "The moments are held in their order, which a real crystal may have lost at 300 K. Another order, even of nearly the same energy, can halve or double a heavy mass.", "Values are capped at 50 mₑ. A heavier mass is only rough, and the interpolation's noise can make it far too light.", "In reality an actinide's 5f bands are much changed by spin–orbit coupling and by correlation, which are left out, so the figures for any edge that is made of them are only a rough guide.", "The remaining notes are on the crystal's structure and ground state.", "A partly filled 5f shell has several states in r²SCAN, and a calculation can end in one that is up to 0.1 eV per atom above the lowest, with another gap and another ranking of the magnetic orders.", "The ground state's moments on uranium are the spins alone, without the orbital moments that spin–orbit coupling brings. The real moments on uranium, and their order, may be quite different, or they may vanish.", "r²SCAN puts the filled 5f levels of uranium too high and the empty ones too low, so the real gap may be much wider than r²SCAN's.", "The ground state's two gaps alone don't show whether spin–orbit coupling has inverted the bands.", "r²SCAN can choose the wrong magnetic order, or give one to a crystal that really has none."], "caution": "Some of these results are doubtful; see the notes after them.", "values": {"electron_mass_mₑ": 2.2, "electron_masses_by_direction_mₑ": {"along a": 0.77, "along b": 12, "normal to the ab plane": "over 50"}, "electron_density_of_states_mass_mₑ": 4.8, "effective_density_of_conduction_states_at_300_K_per_cm3": 2.6e+20, "distance_to_the_next_conduction_band_of_its_spin_eV": 0.27, "hole_mass_mₑ": 0.37, "hole_masses_by_direction_mₑ": {"along b": 0.21, "along a": 0.31, "normal to the ab plane": 9.9}, "hole_density_of_states_mass_mₑ": 0.66, "effective_density_of_valence_states_at_300_K_per_cm3": 1.3e+19, "distance_to_the_next_valence_band_of_its_spin_eV": 0.23}, "structure": {"cell": {"a": 6.179, "b": 6.27, "c": 8.628, "beta": 108.62}, "sites": [["K", "2e", 0.2449, 0.25, 0.4441], ["Be", "2e", 0.7228, 0.25, 0.834], ["U", "2e", 0.2576, 0.25, 0.9436], ["S", "2e", 0.9183, 0.25, 0.677], ["S", "2e", 0.9357, 0.25, 0.0773], ["S", "4f", 0.4919, 0.5034, 0.797]], "relaxed_in": "r²SCAN", "starting_structure": "a calculated one from the Alexandria database"}, "ground_state": {"method": "r²SCAN", "program": "dft", "energy_above_hull_meV_per_atom": 61, "magnetic_order": "antiferromagnetic"}, "notes_on_the_results": {"notes": ["Electrons: 0.77 mₑ along a, 11.8 along b and 680 normal to the ab plane, with a harmonic mean of 2.18. Their density-of-states mass, with all bands and valleys, is 4.80 mₑ. At the edge's own wavevector, the next band of its spin lies 0.41 eV higher. Among the states within 0.1 eV of the edge, that vertical distance falls to about 0.27 eV.", "The gap of these bands, 0.11 eV, is well under HSE06's, 0.91, so a light band's mass is probably too light.", "The magnetic cell is twice as large as the crystal's primitive cell. That folds the bands, so the next band can be the same one, brought from another wavevector."]}, "run_times": {"this_property": ["r²SCAN single point with band energies, 7 runs (28 atoms, 140 k-points, spin-polarised): from 69 s (bands at 1 k-point) to 6.2 min (bands at 320 k-points) on 16 vCPUs (Intel Xeon), summing to 22 min.", "BoltzTraP2, band interpolation and Boltzmann transport (28 atoms, 12 bands, 683 irreducible k-points): 27 s on 4 vCPUs (Intel Xeon).", "Together these used 5.9 vCPU-hours."]}}